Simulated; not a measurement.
{"formula": "Gd4Zn5Ge6", "space_group": "Cmc2_1", "property": "orbital make-up of the electronic states", "method": {"name": "r²SCAN, with Löwdin's projections of the states", "program": "our DFT code", "known_error": "In our tests on 61 crystals, our DFT code and VASP agreed within 0.05 eV on a centre and 1 point on a share nine times in ten, but another choice of orbitals often changes a share by 10 to 60% of itself, and typically moves a centre by 0.1 eV, or by 0.3 for an early metal's d and 0.7 for a metal's p."}, "notes": ["Our DFT code projects the states on free atoms' orbitals, made orthogonal by Löwdin's method, and our own script averages over energy, so counts and shares are approximate.", "A shell's centre is the mean energy of the middle 80% of its filled states, over all its element's atoms, and its marks are the means around their 10% and 90% points. Its count includes its share of the bonds, so a formally empty shell has one too.", "In our tests against measurement (in arXiv:1505.05245 and arXiv:2007.11150), r²SCAN put the d states of Zn and Cd 1.6 to 3.2 eV too high.", "r²SCAN puts Gd's filled 4f states about 3 eV too high, and its empty ones too low.", "Energies are from the Fermi level, and states are counted down to −12 eV, or −17 for Gd 5d, Zn 3d, Ge 4s and Ge 4p. A shell may have gaps between its marks, so its centre is a mean and needn't be a level. Weight in a distant band can pull a mark far out, and the centre too.", "Densities of states are of both spins, and are converged to about 5%, except beside narrow peaks and in dips. Those at the Fermi level are averaged over about 0.1 eV, so beside a steep edge they take in its tail.", "The rest of the states lies in shells that aren't named, such as most elements' outer s, or in no orbital, as between the atoms. Most metals' empty p shells aren't projected on, so their neighbours' counts and shares take in part of that weight.", "The d shell of Gd is wide enough to take in part of the neighbours' states, so its weight in the filled states and at the Fermi level can be too high.", "These states are calculated without spin–orbit coupling, which would split Gd 4f.", "The remaining notes are on the crystal's structure and ground state.", "r²SCAN can choose the wrong magnetic order in a metal."], "caution": "The crystal's structure or ground state is in some doubt; see the notes after the results.", "structure": {"cell": {"a": 4.24, "b": 18.593, "c": 15.393}, "sites": [["Gd", "4a", 0, 0.018, 0], ["Gd", "4a", 0, 0.0319, 0.2618], ["Gd", "4a", 0, 0.1695, 0.8034], ["Gd", "4a", 0, 0.1763, 0.4456], ["Zn", "4a", 0, 0.1509, 0.1269], ["Zn", "4a", 0, 0.2993, 0.1254], ["Zn", "4a", 0, 0.3457, 0.7717], ["Zn", "4a", 0, 0.3507, 0.4809], ["Zn", "4a", 0, 0.4336, 0.1831], ["Ge", "4a", 0, 0.1138, 0.6187], ["Ge", "4a", 0, 0.2205, 0.9886], ["Ge", "4a", 0, 0.2251, 0.2635], ["Ge", "4a", 0, 0.4326, 0.629], ["Ge", "4a", 0, 0.4317, 0.9031], ["Ge", "4a", 0, 0.44, 0.3538]], "relaxed_in": "r²SCAN", "starting_structure": "a measured one from the Crystallography Open Database"}, "values": {"filled_shells": {"Gd 5d": {"electrons_per_atom": 2.3, "centre_eV": -3.03, "lower_mark_eV": -8.5, "upper_mark_eV": -0.9}, "Gd 4f": {"electrons_per_atom": 7.1, "centre_eV": -5.68, "lower_mark_eV": -5.8, "upper_mark_eV": -5.6}, "Zn 3d": {"electrons_per_atom": 9.9, "centre_eV": -7.92, "lower_mark_eV": -8.3, "upper_mark_eV": -7.5}, "Ge 4s": {"electrons_per_atom": 1.5, "centre_eV": -9.01, "lower_mark_eV": -10.6, "upper_mark_eV": -4.7}, "Ge 4p": {"electrons_per_atom": 3.5, "centre_eV": -2.91, "lower_mark_eV": -6.2, "upper_mark_eV": -1.2}}, "states_at_the_fermi_level_per_eV_per_atom": 0.079, "mean_states_per_eV_per_atom_in_ranges_from_the_fermi_level": {"−1.5 to 0 eV": 0.28, "−0.3 to 0 eV": 0.073, "0 to 0.3 eV": 0.14, "0 to 1.5 eV": 1.22}, "shares_at_the_fermi_level_percent": {"Ge 4p": 42, "Gd 5d": 34, "Gd 4f": 9, "Ge 4s": 3, "Zn 3d": 2, "the rest": 11}, "states_at_the_fermi_level_per_eV_per_atom_of_its_element": {"Gd 5d": 0.1, "Gd 4f": 0.026, "Zn 3d": 0.004, "Ge 4s": 0.006, "Ge 4p": 0.084}}, "ground_state": {"method": "r²SCAN", "program": "our DFT code", "energy_above_hull_meV_per_atom": 0, "magnetic_order": "ferrimagnetic", "kind_of_order_is_decided_in_this_method": false}, "notes_on_the_results": {"notes": ["Within 1.5 eV of the Fermi level the density of states, per eV and atom and averaged over about 0.1 eV, is highest (4.72) at +1.40 eV. Within 1.5 eV of the Fermi level it is lowest (0.062) at −0.05 eV.", "The remaining notes are on the crystal's structure and ground state.", "The magnetic order is undecided, since the lowest states are too close to rank with confidence. Its opposed Gd moments are equal, as in an antiferromagnet, and it counts as ferrimagnetic only because no symmetry relates their sites."]}, "run_times": {"this_property": ["Our DFT code, r²SCAN single point with density of states (30 atoms, 243 k-points, 1,280-point k-mesh for the density of states, spin-polarised): 29 min on 16 vCPUs (AMD EPYC)."]}}